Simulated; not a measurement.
{"formula": "UNiGa", "space_group": "P-62m", "property": "magnetic ground state among collinear orders", "method": {"name": "r²SCAN", "program": "dft", "known_error": "On compounds of Ce, Yb and the actinides in our tests, it told rightly whether a magnet has a net moment or is an antiferromagnet in 29 of 41, and gave moments to 30 of 43 that have no magnetic order."}, "notes": ["The moments are spins alone, and a site's is that within a sphere whose radius is about 0.4 of its atom's shortest bond.", "A label such as Ni1 counts that element's sites, in the structure's order.", "The values with spin–orbit coupling rest on a further run, with no atom moved and the spins started along c. All the others leave it out.", "A partly filled 5f shell has several states in r²SCAN, and a calculation can end in one that is up to 0.1 eV per atom above the lowest, with another gap and another ranking of the magnetic orders. In our tests, r²SCAN's volumes for metals with moments on uranium ran from 4% too small to 7% too large.", "The moments on uranium are the spins alone, without the orbital moment, which opposes the spin and is usually as large or larger. The real moments on uranium, and their order, may be quite different, and in many such metals they vanish.", "DFT can miss strong correlation in the 5f bands of uranium, so the real states at the Fermi level may be quite different.", "r²SCAN can give a metal moments that are too large, or that the real one lacks, and can choose the wrong order."], "caution": "Some of these results are doubtful; see the notes after them.", "values": {"magnetic_order": "antiferromagnetic", "kind_of_order_is_decided_in_this_method": true, "net_moment_μB_per_formula_unit": 0.0, "site_moments_μB": {"U": [1.95, -1.95, 1.87, -1.87], "Ni1": [0.11, -0.11]}, "with_spin_orbit": {"sizes_of_spin_moments_μB": {"U": 1.76}}, "without_it_on_the_same_k_points": {"sizes_of_spin_moments_μB": {"U": 1.93}}, "list_of_orders": [{"order": "the ground state's order (spins opposed in 2/3 of the U–U pairs at 3.45 Å, all at 3.99 Å, 2/3 at 5.02 Å and none at 6.61 Å)", "energy_meV_per_magnetic_atom": -4.5}, {"order": "spins opposed in 2/3 of the U–U pairs at 3.45 Å, all at 3.99 Å, 2/3 at 5.02 Å and 2/3 at 6.61 Å", "energy_meV_per_magnetic_atom": -3.2}, {"order": "spins opposed in 2/3 of the U–U pairs at 3.45 Å, all at 3.99 Å, none at 5.02 Å and 2/3 at 6.61 Å", "energy_meV_per_magnetic_atom": -2.3}, {"order": "parallel spins", "energy_meV_per_magnetic_atom": 0}]}, "measured": ["The measured magnetic order of its U atoms is antiferromagnetic, at low temperature (Sechovský et al., Journal of Magnetism and Magnetic Materials, 1995).", "A real order can be non-collinear, or repeat over a longer distance than any of the few arrangements that are calculated.", "Measured: saturation moment per atom 0.433 μB (single crystal, along c)."], "structure": {"cell": {"a": 6.742, "c": 3.962}, "sites": [["U", "3f", 0.4287, 0, 0], ["Ni", "1a", 0, 0, 0], ["Ni", "2d", "1/3", "2/3", 0.5], ["Ga", "3g", 0.7656, 0, 0.5]], "relaxed_in": "r²SCAN", "starting_structure": "a measured one from the Crystallography Open Database"}, "ground_state": {"method": "r²SCAN", "program": "dft", "energy_above_hull_meV_per_atom": 0}, "notes_on_the_results": {"notes": ["By their coarse meshes of k-points, the list's energies can be several meV off.", "Spins are opposed in 2/3 of the U–U pairs at 3.47 Å and in all at 3.96 Å.", "This is the lowest state found from 11 collinear starts. The list's distances and energies, per U, are from rougher runs with fewer k-points, on the structure relaxed from parallel spins. With the two compared states relaxed and with the full k-points, this state lies 5.8 meV per U below parallel spins. The list leaves out further states, from +3.8 up.", "In its magnetic order, a distortion strains the crystal by up to 0.4% and shifts atoms by up to 0.03 Å, which is averaged out in the structure that is given.", "Spin–orbit coupling takes the ground state's density of states at the Fermi level from 0.51 to 0.76 per eV per atom. So large a change may come from a sharp peak, and is then unreliable."]}}